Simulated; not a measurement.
{"formula": "BaZn2Al2", "space_group": "I4/mmm", "property": "surface energy and work function", "of": {"face": "(1 0 1)", "termination": "half a plane of Ba, with Al at 1.02 Å beneath it as cut"}, "method": {"name": "r²SCAN on a slab", "program": "dft", "known_error": "In our r²SCAN tests, work functions were 0.2 eV too low on average and up to 0.7 (37 faces of 16 crystals), and five elements' mean surface energies within 21% of measurement; compounds' are untested."}, "notes": ["The surface stress is rough: in our test on one face of a metal, it went from 0.8 to 1.9 N/m with the mesh and the thickness.", "The cut leaves half of one plane on each side, and a face that ends in a whole plane can have very different values.", "The cut breaks 14.7 Ba–Al (3.64 Å), 14.7 Ba–Zn (3.39 Å), 7.4 Al–Al (3.08 Å) and 7.4 Zn–Al (2.66 Å) bonds per nm², for the two new faces together.", "The slab is bare and stoichiometric. A learned potential (PET-OMat) chose its cut and starting positions, from which r²SCAN relaxed it. A reconstruction may have been missed, and no other thickness was tried."], "structure": {"cell": {"a": 4.362, "c": 11.664}, "sites": [["Ba", "2a", 0, 0, 0], ["Zn", "4e", 0, 0, 0.3798], ["Al", "4d", 0, 0.5, 0.25]], "relaxed_in": "r²SCAN", "starting_structure": "a calculated one from the Open Quantum Materials Database", "slab": {"atoms": 40, "thickness_A": 16.3, "surface_cell": {"a": 6.6, "b": 8.72, "gamma": 70.7}}}, "values": {"surface_energy_J_per_m2": 0.96, "work_function_eV": 2.32, "tensile_surface_stress_averaged_over_directions_N_per_m": 0.9, "outer_atoms_move_out_from_slab_middle_A": {"Ba": 0.02}}, "ground_state": {"method": "r²SCAN", "program": "dft", "energy_above_hull_meV_per_atom": 3, "magnetic_order": "none"}, "notes_on_the_results": {"notes": ["Another cut of this face gives 0.9 J/m²."]}, "run_times": {"this_property": ["The learned potential PET-OMat, first guess at the structure, which DFT may not use (5 atoms): 8 s on 4 vCPUs (AMD EPYC).", "The learned potential PET-OMat, screening and relaxations of candidate slabs, 3 runs (at most 112 atoms): from 25 s (1 face) to 2.2 min (13 faces) on 16 vCPUs, summing to 3.0 min.", "r²SCAN relaxation in a fixed cell, 5 runs (cell with vacuum): from 26 s (15 atoms, 81 k-points, 4 steps) to 92 s (40 atoms, 30 k-points, 4 steps) on 16 vCPUs (Intel Xeon), summing to 5.4 min.", "r²SCAN single point, 7 runs: from 23 s (10 atoms, 972 k-points) to 2.2 min (40 atoms, 63 k-points, cell with vacuum) on 16 vCPUs (Intel Xeon), summing to 6.7 min.", "r²SCAN single point, 3 runs (5 atoms): from 29 s (2,028 k-points) to 48 s (1,944 k-points) on 4 vCPUs (AMD EPYC), summing to 1.9 min.", "Together these used 4.1 vCPU-hours.", "These runs were for 5 cuts of its faces together."]}}